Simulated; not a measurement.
{"formula": "K2Ag4S3", "space_group": "C2/m", "property": "point defect", "of": {"defect": "Sr on Ag's site", "site": ["Ag", "4i", 0.4777, 0, 0.8677]}, "method": {"name": "r²SCAN supercell at one k-point, searched from several starting structures in PBEsol, corrected for its size, and set against HSE06's band edges", "program": "VASP 6.6.1, with our DFT code for the band edges and the permittivity, and pydefect 0.10.1 for the correction"}, "notes": ["Only the nearest neighbours are listed, so longer bonds may be left out.", "The remaining notes are on the crystal's structure and ground state.", "r²SCAN puts Cu's and Ag's filled d levels too high, so such a compound's gap is typically 0.6 to 1.1 eV too narrow, and can close."], "caution": "Some of these results are doubtful; see the notes after them.", "structure": {"cell": {"a": 17.573, "b": 4.265, "c": 11.586, "beta": 108.25}, "sites": [["K", "4i", 0.1679, 0, 0.3404], ["K", "4i", 0.3134, 0, 0.1587], ["Ag", "4i", 0.092, 0, 0.0111], ["Ag", "4i", 0.0888, 0, 0.5848], ["Ag", "4i", 0.4777, 0, 0.8677], ["Ag", "4i", 0.4868, 0, 0.6223], ["S", "4i", 0.0332, 0, 0.7753], ["S", "4i", 0.3378, 0, 0.886], ["S", "4i", 0.354, 0, 0.4595]], "relaxed_in": "r²SCAN", "starting_structure": "a measured one from the Crystallography Open Database"}, "values": {"host_band_gap_eV": 0.88, "stable_charges": [1, 0], "transition_levels": [{"charges": "+1/0", "above_valence_band_eV": 0.86, "below_conduction_band_eV": 0.02, "kind": "shallow donor"}], "formation_energy_with_fermi_level_at_valence_band_top_eV": {"+1": 1.02, "0": 1.88}, "formation_energy_with_fermi_level_in_mid_gap_eV": 1.46, "growth_for_these_energies": {"favours_the_defect": "most", "chemical_potentials_from_elements_at_0_K_eV": {"Sr": -4.3, "Ag": 0.0}, "in_equilibrium_with": ["elemental Ag", "solid KAgS (structure by analogy)", "solid SrS from the Materials Project"]}}, "ground_state": {"method": "r²SCAN", "program": "our DFT code", "energy_above_hull_meV_per_atom": 0, "magnetic_order": "none"}, "notes_on_the_results": {"notes": ["Charges from +1 to −1 were calculated, in a supercell of 54 atoms whose images lie 10.9 Å apart. There, at one mean-value k-point, away from Γ, VASP relaxed twelve defect structures with PBEsol, and then, with r²SCAN, the best at each charge that the defect held. A relaxation stops, often at its first step in the second functional, once it is predicted to gain under 4 meV more in the first or 8 meV in the second, and that gain is counted. One that runs out of steps may have up to 50 meV left. The size correction (after Kumagai and Oba) uses a static permittivity of 8 to 22 by axis, from our DFT code's perturbation theory with r²SCAN. That functional gives this crystal a direct gap of only 0.38 eV, so the permittivity is a rough one, from a coarse k-mesh that avoids the points of high symmetry. Of three sites it is on the one that is lowest at a charge of +1, by 0.07 and 0.23 eV in PBEsol. Its other charges were started only there, and on another site its levels may differ. Of the four sites that Ag has, only three were calculated.", "Aligned by the mean electrostatic potential, HSE06's valence-band top lies 0.42 eV below r²SCAN's, and its conduction-band bottom 0.09 eV above r²SCAN's, whose gap is 0.37 eV with the supercell's settings. Unless it is said below, a deep level stays put while those edges move, so its depth changes by that edge's shift.", "The level (+1/0) is shallow: no deeper state of its electron was found by a search that began in PBEsol, and a hydrogen-like model with a calculated band mass of 0.32 free-electron masses binds it by roughly 0.022 eV.", "At a charge of +1, it has 4 S at 2.81 to 3.13 Å and 2 Ag at 3.10 to 3.13 Å, where Ag had 3 S at 2.53 to 2.70 Å and 6 Ag at 2.90 to 3.04 Å (of which 4 Ag are now 3.55 to 3.75 Å away), and lies 0.8 Å off the site, and one Ag atom has moved 1.0 Å away from the defect's site.", "At a charge of −1 the extra electrons spread widely from each of the search's usual starting structures that settled in PBEsol, whose conduction band lies too low. So four distorted starting structures were relaxed again at a k-point where that band lies 0.35 eV higher. None gave a settled structure with those electrons localised in the gap. A DX centre isn't ruled out."], "on_the_method": {"known_error": "Twenty donors' levels were 0.15 eV from measured ones on average, but the seven deeper than 0.1 eV were 0.4 off and the worst 1.4; formation energies were 0.5 eV off for Schottky and Frenkel pairs, nearly all in halides, and a like calculation of neutral oxygen vacancies was 0.8 eV off."}}, "run_times": {"this_property": ["Our DFT code, r²SCAN single point (18 atoms, 36 k-points): 22 s on 4 vCPUs (Intel Xeon).", "Our DFT code, HSE06 single point, 2 runs (18 atoms, 60 k-points): 3.1 to 3.4 min each on 32 vCPUs (Intel Xeon).", "Our DFT code, r²SCAN single point with band energies (18 atoms, 60 k-points, bands at 4 k-points): 51 s on 4 vCPUs (Intel Xeon).", "Our DFT code, r²SCAN DFPT permittivity and Born charges with their ground state (18 atoms, 25 k-points): 9.2 min on 16 vCPUs (Intel Xeon).", "Our DFT code, r²SCAN DFPT Γ-point phonons with their ground state (18 atoms, 25 k-points): 14 min on 16 vCPUs (AMD EPYC).", "pydefect, finite-size charge corrections, 11 runs: 2 to 4 s each on 4 vCPUs, summing to 30 s.", "Its runs, timed or not, include those on the perfect crystal, and any on an element, but not those behind its hull of competing phases."]}}